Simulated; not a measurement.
{"formula": "NbP", "space_group": "I4_1md", "property": "electron–phonon coupling and superconductivity", "method": {"name": "An attempt at harmonic phonons and their coupling to the electrons by linear response in r²SCAN, without spin–orbit coupling, and then at the isotropic Eliashberg equations, with an assumed μ* of 0.13, the conventional value (arXiv:cond-mat/9604124), which we take at the phonons' root mean square energy", "program": "dft", "known_error": "In our tests on 39 superconductors it gave 0.3 to 5.5 times the measured transition temperature, and typically 1.3 times, on 20 its λ was typically 1.5 times the value inferred from experiment, and a few metals that hardly superconduct, or don't, got transitions of up to 12 K. Those runs had passed the checks that this one failed."}, "notes": ["The DFT code relaxed the crystal again in r²SCAN, where its volume is the same. Linear response gave its harmonic phonons and their coupling to the electrons, on a mesh that stands for a supercell 11 Å wide. The electrons' smearing of 0.4 eV, with which the phonons were calculated, can hide a weak charge-density wave."], "caution": "Some of these results are doubtful; see the notes after them.", "structure": {"cell": {"a": 3.34, "c": 11.448}, "sites": [["Nb", "4a", 0, 0, 0], ["P", "4a", 0, 0, 0.4171]], "relaxed_in": "r²SCAN", "starting_structure": "a calculated one from the Materials Project"}, "values": {"electron_phonon_coupling_lambda": null, "superconducting_temperature_K": null}, "measured": ["The measured Sommerfeld coefficient is 0.15 mJ/K² per mole of formula units, below 10 K, from the heat capacity, on a single crystal (Watzman et al., arXiv:1703.04700, 2017).", "A measured coefficient includes the enhancement of the electrons' mass by phonons and by spin fluctuations."], "ground_state": {"method": "r²SCAN", "program": "dft", "energy_above_hull_meV_per_atom": 0, "magnetic_order": "none"}, "notes_on_the_results": {"notes": ["No value is given. It is a semimetal or a poor metal, with a plasma energy of 1.2 eV in r²SCAN, whose few carriers depend too much on the functional and the mesh.", "The run's numbers follow all the same. They may be far off.", "Coupling: λ = 0.03, with 0.04 states per eV per atom at r²SCAN's Fermi level. The phonons that couple have a logarithmic mean of 29.8 meV and a root mean square of 35.3 meV, so λ⟨ω²⟩ = 33 meV². That product goes inversely as the mass of the atoms that move, so it compares the strength of scattering only between crystals of like masses. The highest phonon is 51.3 meV.", "Phonons under 35.5 meV give half of λ. By wavevector, the 9% of the zone that couples most strongly gives half. The three lowest of the 12 branches give 21%. By the atoms that move, Nb gives 0.01 and P gives 0.01.", "Transition: the isotropic Eliashberg equations give none down to 0.1 K with an assumed repulsion of μ* = 0.13, or even 0.10.", "The coupling makes the electrons 1 + λ = 1.03 times as heavy, and with that their heat capacity over the temperature is γ = 0.17 mJ/(mol K²) per formula unit. The bands alone give a plasma energy of E = 1.2 eV and a Fermi speed of v = 0.50 × 10⁶ m/s, in the mean over directions. With no isotropic transition, no gap, penetration depth or coherence length is given.", "With an eighth of the points on the mesh for the Fermi surface, λ comes out 69% higher. That is usually mostly the coarser mesh's own error, and no error bar. The density of states on the mesh for the Fermi surface is 9% above the converged one, so λ is probably about as much too high. The phonons' own mesh wasn't refined. The phonons were calculated directly at none of the wavevectors that would double the primitive cell, so an instability there could be missed.", "The remaining notes are on the crystal's structure and ground state.", "The ground state's bands, in r²SCAN, touch or overlap only slightly, and that functional can close a real gap."]}, "run_times": {"this_property": ["r²SCAN single point (4 atoms, 147 k-points): 1 s on 4 vCPUs (AMD EPYC).", "r²SCAN relaxation, 2 runs (4 atoms, 4 steps): 12 s (576 k-points) and 19 s (288 k-points) on 4 vCPUs (AMD EPYC).", "r²SCAN relaxation (4 atoms, 3,200 k-points, 4 steps): 10 s on 16 vCPUs (AMD EPYC).", "r²SCAN DFPT electron–phonon coupling with its ground state, Boltzmann resistivity and Eliashberg equations (4 atoms, 675 k-points, 25-point q-mesh, 12,800-point fine k- and q-mesh): 84 min on 16 vCPUs (Intel Xeon).", "Together these used 23 vCPU-hours."]}}